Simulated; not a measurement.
{"formula": "Rb4AuBr3", "space_group": "Cmmm", "property": "band gap", "method": {"name": "HSE06, without phonons or spin–orbit coupling, but for the values that name the coupling", "program": "dft", "known_error": "In our tests on 150 semiconductors to which it gave 1 to 4 eV, HSE06 missed the measured gap by 0.3 eV on average, and was up to about 1 eV too narrow in ionic ones."}, "notes": ["The change that spin–orbit coupling makes to the gap is from HSE06 made self-consistent with it.", "In our tests on 16 gaps under 4 eV, HSE06 with the coupling was 0.2 eV narrower than measured on average, and it can be 1 eV narrower in an ionic crystal.", "Coordinates of k are in the reciprocal axes of the conventional cell."], "structure": {"cell": {"a": 9.71, "b": 13.702, "c": 4.833}, "sites": [["Rb", "4g", 0.2483, 0, 0], ["Rb", "4j", 0, 0.2494, 0.5], ["Au", "2c", 0.5, 0, 0.5], ["Br", "2d", 0, 0, 0.5], ["Br", "4e", 0.25, 0.25, 0]], "relaxed_in": "r²SCAN+rVV10", "starting_structure": "a calculated one from the Alexandria database"}, "values": {"band_gap_eV": 3.95, "gap_type": "direct", "valence_top_at": "zone-boundary point k = (0, 0, 0.5)", "conduction_bottom_at": "zone-boundary point k = (0, 0, 0.5)", "least_direct_gap_eV": 3.95, "band_gap_with_spin_orbit_eV": 3.89, "least_direct_gap_with_spin_orbit_eV": 3.89}, "ground_state": {"method": "r²SCAN+rVV10", "program": "dft", "energy_above_hull_meV_per_atom": 33, "band_gap_eV": 3.67, "band_gap_with_spin_orbit_eV": 3.58, "magnetic_order": "none"}, "run_times": {"this_property": ["HSE06 single point with band energies, 2 runs (8 atoms): 9 s (12 k-points, bands at 1 k-point) and 11 s (16 k-points, bands at 2 k-points) on 16 vCPUs (Intel Xeon).", "HSE06+SOC single point with band energies (8 atoms, 12 k-points, bands at 1 k-point): 34 s on 16 vCPUs (Intel Xeon).", "Together these used 14 vCPU-minutes."]}}